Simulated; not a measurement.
{"material": "amorphous Lu₀.₆Sr₀.₄O₀.₇₉N₀.₃₄ on GaN", "family": "amorphous insulators on GaN and silicon carbide", "design": {"channel": "GaN", "host": "Lu", "guest": "Sr", "share": 0.4, "nitrogen": 0.3}, "what": "one periodic stack of partly crystallised Lu₀.₆Sr₀.₄O₀.₇₉N₀.₃₄ and GaN(0001), with two interfaces", "formula": "Ga120Lu30Sr20H18N140O44", "method": "Quenched from the melt with the learned potential PET-MAD, and partly relaxed in r²SCAN with the channel's inner planes held. The barriers use this stack's line-up, HSE06 edges for the channel, and dielectric-dependent PBE0 edges for the vibrating glass. The channel is two mirrored halves, whose backs are capped with hydrogen and face each other across a gap.", "check_against_measurements": {"summary": "Barriers for holes were compared with 18 photoemission values from three groups, mostly of simple oxides on GaN. A change of insulator within one group's values was 0.63 eV off, against 1.03 eV for predicting no change, but among the metal oxides alone it was hardly better than predicting no change. Barriers for electrons failed the same check (1.6 eV off, no better than no change), and oxynitrides, the interface's own dipole and the other properties are unchecked.", "properties": {"barrier for holes": {"bar": "missed, with an error in a change of 0.63 eV, where 0.5 was allowed and predicting no change gives 1.03", "least_change_taken_as_resolved": "0.65 eV"}}, "failed": {"barrier for electrons": "an error in a change of 1.63 eV, against a bar of 0.50 and 1.60 for predicting no change"}}, "known_limit": "Against 12 measured cases on GaN and SiC, ten of this method's conduction edges were within about 0.8 eV, as often high as low. MgO's was about 3 eV too low, and that of an oxide of Al and Ti 1.5 eV too high. So a change in the barrier for electrons between insulators was no better than predicting none.", "caveats": ["By our own rule, a cell is partly crystallised if its cations' strongest Bragg peak is over half a perfect crystal's. Glassy ones have 0.15 to 0.4 of it, and some lie between.", "The hybrid's gaps of these glasses can miss those of real films by about 2 eV either way. Silica's is 9.9 eV against a measured 8.9 (Afanas'ev and Stesmans, 2000), and MgO's barriers on GaN are 2.3 eV for holes and 0.1 for electrons, against a measured 1.2 and 2.8 (Supardan and colleagues, 2019)."], "caution": "Some of these results are doubtful; see the notes after them.", "quench_ps": 13.8, "partly_crystallised": true, "strongest_bragg_peak_of_the_cations": 0.694, "barriers_ev": {"electrons": 0.876, "holes": -1.001}, "r2scan_gap_at_one_k_point_ev": 0.887, "largest_force_left_ev_angstrom": 0.074, "structure_from_learned_potential": {"lattice_angstrom": [[9.567, 5.524, 0.0], [-9.567, 5.524, 0.0], [0.0, 0.0, 48.248]], "sites_fractional": [["Ga", 0.0017, 0.5016, 0.5716], ["Ga", 0.1784, 0.8565, 0.5833], ["Ga", 0.9982, 0.0042, 0.5817], ["Ga", 0.1817, 0.3353, 0.5841], ["Ga", 0.3274, 0.6652, 0.5827], ["Ga", 0.317, 0.138, 0.5804], ["Ga", 0.5009, 0.5021, 0.5832], ["Ga", 0.6694, 0.8338, 0.575], ["Ga", 0.5131, 0.0055, 0.5816], ["Ga", 0.6573, 0.3293, 0.5832], ["Ga", 0.8528, 0.6738, 0.5829], ["Ga", 0.8414, 0.1805, 0.5835], ["N", 0.1659, 0.6772, 0.569], ["N", 0.3487, 0.9974, 0.565], ["N", 0.1652, 0.1639, 0.5675], ["N", 0.3381, 0.5062, 0.5683], ["N", 0.4992, 0.8296, 0.5689], ["N", 0.4888, 0.3262, 0.5703], ["N", 0.6773, 0.6679, 0.5697], ["N", 0.832, 0.0079, 0.5686], ["N", 0.6759, 0.1755, 0.5683], ["N", 0.8291, 0.4971, 0.5688], ["N", 0.0056, 0.8416, 0.5678], ["N", 0.0119, 0.3376, 0.5682], ["Ga", 0.17, 0.6717, 0.5272], ["Ga", 0.3351, 0.0, 0.5262], ["Ga", 0.1668, 0.1667, 0.5275], ["Ga", 0.3336, 0.5003, 0.5282], ["Ga", 0.4982, 0.8332, 0.5274], ["Ga", 0.4977, 0.3317, 0.5287], ["Ga", 0.6676, 0.6648, 0.5276], ["Ga", 0.8351, 0.0028, 0.5272], ["Ga", 0.6678, 0.1679, 0.528], ["Ga", 0.8295, 0.4992, 0.527], ["Ga", 0.0012, 0.8347, 0.5278], ["Ga", 0.0016, 0.3305, 0.527], ["N", 0.0, 0.5, 0.5144], ["N", 0.1667, 0.8333, 0.5144], ["N", 0.0, 0.0, 0.5144], ["N", 0.1667, 0.3333, 0.5144], ["N", 0.3333, 0.6667, 0.5144], ["N", 0.3333, 0.1667, 0.5144], ["N", 0.5, 0.5, 0.5144], ["N", 0.6667, 0.8333, 0.5144], ["N", 0.5, 0.0, 0.5144], ["N", 0.6667, 0.3333, 0.5144], ["N", 0.8333, 0.6667, 0.5144], ["N", 0.8333, 0.1667, 0.5144], ["Ga", 0.0, 0.5, 0.4739], ["Ga", 0.1667, 0.8333, 0.4739], ["Ga", 0.0, 0.0, 0.4739], ["Ga", 0.1667, 0.3333, 0.4739], ["Ga", 0.3333, 0.6667, 0.4739], ["Ga", 0.3333, 0.1667, 0.4739], ["Ga", 0.5, 0.5, 0.4739], ["Ga", 0.6667, 0.8333, 0.4739], ["Ga", 0.5, 0.0, 0.4739], ["Ga", 0.6667, 0.3333, 0.4739], ["Ga", 0.8333, 0.6667, 0.4739], ["Ga", 0.8333, 0.1667, 0.4739], ["N", 0.1667, 0.6667, 0.4606], ["N", 0.3333, 1.0, 0.4606], ["N", 0.1667, 0.1667, 0.4606], ["N", 0.3333, 0.5, 0.4606], ["N", 0.5, 0.8333, 0.4606], ["N", 0.5, 0.3333, 0.4606], ["N", 0.6667, 0.6667, 0.4606], ["N", 0.8333, 1.0, 0.4606], ["N", 0.6667, 0.1667, 0.4606], ["N", 0.8333, 0.5, 0.4606], ["N", 0.0, 0.8333, 0.4606], ["N", 1.0, 0.3333, 0.4606], ["Ga", 0.1667, 0.6667, 0.42], ["Ga", 0.3333, 1.0, 0.42], ["Ga", 0.1667, 0.1667, 0.42], ["Ga", 0.3333, 0.5, 0.42], ["Ga", 0.5, 0.8333, 0.42], ["Ga", 0.5, 0.3333, 0.42], ["Ga", 0.6667, 0.6667, 0.42], ["Ga", 0.8333, 1.0, 0.42], ["Ga", 0.6667, 0.1667, 0.42], ["Ga", 0.8333, 0.5, 0.42], ["Ga", 0.0, 0.8333, 0.42], ["Ga", 1.0, 0.3333, 0.42], ["N", 0.0, 0.5, 0.4068], ["N", 0.1667, 0.8333, 0.4068], ["N", 0.0, 0.0, 0.4068], ["N", 0.1667, 0.3333, 0.4068], ["N", 0.3333, 0.6667, 0.4068], ["N", 0.3333, 0.1667, 0.4068], ["N", 0.5, 0.5, 0.4068], ["N", 0.6667, 0.8333, 0.4068], ["N", 0.5, 0.0, 0.4068], ["N", 0.6667, 0.3333, 0.4068], ["N", 0.8333, 0.6667, 0.4068], ["N", 0.8333, 0.1667, 0.4068], ["Ga", 0.0, 0.5, 0.3662], ["Ga", 0.1667, 0.8333, 0.3662], ["Ga", 0.0, 0.0, 0.3662], ["Ga", 0.1667, 0.3333, 0.3662], ["Ga", 0.3333, 0.6667, 0.3662], ["Ga", 0.3333, 0.1667, 0.3662], ["Ga", 0.5, 0.5, 0.3662], ["Ga", 0.6667, 0.8333, 0.3662], ["Ga", 0.5, 0.0, 0.3662], ["Ga", 0.6667, 0.3333, 0.3662], ["Ga", 0.8333, 0.6667, 0.3662], ["Ga", 0.8333, 0.1667, 0.3662], ["N", 0.1667, 0.6667, 0.3529], ["N", 0.3333, 1.0, 0.3529], ["N", 0.1667, 0.1667, 0.3529], ["N", 0.3333, 0.5, 0.3529], ["N", 0.5, 0.8333, 0.3529], ["N", 0.5, 0.3333, 0.3529], ["N", 0.6667, 0.6667, 0.3529], ["N", 0.8333, 1.0, 0.3529], ["N", 0.6667, 0.1667, 0.3529], ["N", 0.8333, 0.5, 0.3529], ["N", 0.0, 0.8333, 0.3529], ["N", 1.0, 0.3333, 0.3529], ["H", 0.3333, 1.0, 0.3318], ["H", 0.1667, 0.1667, 0.3318], ["H", 0.3333, 0.5, 0.3318], ["H", 0.5, 0.8333, 0.3318], ["H", 0.6667, 0.6667, 0.3318], ["H", 0.6667, 0.1667, 0.3318], ["H", 0.8333, 0.5, 0.3318], ["H", 0.0, 0.8333, 0.3318], ["H", 1.0, 0.3333, 0.3318], ["Ga", 0.0055, 0.5064, 0.0095], ["Ga", 0.1668, 0.8447, 0.995], ["Ga", 0.9974, 0.0052, 0.9985], ["Ga", 0.1904, 0.3457, 0.9984], ["Ga", 0.3199, 0.6622, 0.9997], ["Ga", 0.3341, 0.1785, 0.007], ["Ga", 0.4757, 0.4876, 0.9991], ["Ga", 0.6625, 0.8338, 0.006], ["Ga", 0.5051, 0.0091, 0.9988], ["Ga", 0.6613, 0.3359, 0.0007], ["Ga", 0.8355, 0.6685, 0.9966], ["Ga", 0.8361, 0.1852, 0.9963], ["N", 0.1649, 0.6817, 0.0145], ["N", 0.336, 0.0076, 0.0121], ["N", 0.1609, 0.1676, 0.0142], ["N", 0.3331, 0.5122, 0.0167], ["N", 0.4943, 0.8353, 0.0122], ["N", 0.502, 0.3412, 0.016], ["N", 0.6597, 0.6615, 0.0102], ["N", 0.8295, 0.0087, 0.0109], ["N", 0.6693, 0.1731, 0.013], ["N", 0.8321, 0.5006, 0.0133], ["N", 0.9981, 0.8382, 0.0118], ["N", 0.0112, 0.3379, 0.0118], ["Ga", 0.1695, 0.6714, 0.0549], ["Ga", 0.3331, 0.9989, 0.0536], ["Ga", 0.1644, 0.1666, 0.0547], ["Ga", 0.3333, 0.5011, 0.0552], ["Ga", 0.4974, 0.833, 0.0539], ["Ga", 0.5013, 0.3353, 0.0556], ["Ga", 0.6656, 0.6637, 0.0533], ["Ga", 0.8348, 0.0028, 0.0535], ["Ga", 0.6671, 0.1671, 0.0535], ["Ga", 0.8309, 0.5003, 0.0546], ["Ga", 0.0007, 0.8338, 0.0525], ["Ga", 0.0018, 0.3311, 0.0539], ["N", 0.0, 0.5, 0.0671], ["N", 0.1667, 0.8333, 0.0671], ["N", 0.0, 0.0, 0.0671], ["N", 0.1667, 0.3333, 0.0671], ["N", 0.3333, 0.6667, 0.0671], ["N", 0.3333, 0.1667, 0.0671], ["N", 0.5, 0.5, 0.0671], ["N", 0.6667, 0.8333, 0.0671], ["N", 0.5, 0.0, 0.0671], ["N", 0.6667, 0.3333, 0.0671], ["N", 0.8333, 0.6667, 0.0671], ["N", 0.8333, 0.1667, 0.0671], ["Ga", 0.0, 0.5, 0.1077], ["Ga", 0.1667, 0.8333, 0.1077], ["Ga", 0.0, 0.0, 0.1077], ["Ga", 0.1667, 0.3333, 0.1077], ["Ga", 0.3333, 0.6667, 0.1077], ["Ga", 0.3333, 0.1667, 0.1077], ["Ga", 0.5, 0.5, 0.1077], ["Ga", 0.6667, 0.8333, 0.1077], ["Ga", 0.5, 0.0, 0.1077], ["Ga", 0.6667, 0.3333, 0.1077], ["Ga", 0.8333, 0.6667, 0.1077], ["Ga", 0.8333, 0.1667, 0.1077], ["N", 0.1667, 0.6667, 0.1209], ["N", 0.3333, 1.0, 0.1209], ["N", 0.1667, 0.1667, 0.1209], ["N", 0.3333, 0.5, 0.1209], ["N", 0.5, 0.8333, 0.1209], ["N", 0.5, 0.3333, 0.1209], ["N", 0.6667, 0.6667, 0.1209], ["N", 0.8333, 1.0, 0.1209], ["N", 0.6667, 0.1667, 0.1209], ["N", 0.8333, 0.5, 0.1209], ["N", 0.0, 0.8333, 0.1209], ["N", 1.0, 0.3333, 0.1209], ["Ga", 0.1667, 0.6667, 0.1615], ["Ga", 0.3333, 1.0, 0.1615], ["Ga", 0.1667, 0.1667, 0.1615], ["Ga", 0.3333, 0.5, 0.1615], ["Ga", 0.5, 0.8333, 0.1615], ["Ga", 0.5, 0.3333, 0.1615], ["Ga", 0.6667, 0.6667, 0.1615], ["Ga", 0.8333, 1.0, 0.1615], ["Ga", 0.6667, 0.1667, 0.1615], ["Ga", 0.8333, 0.5, 0.1615], ["Ga", 0.0, 0.8333, 0.1615], ["Ga", 1.0, 0.3333, 0.1615], ["N", 0.0, 0.5, 0.1748], ["N", 0.1667, 0.8333, 0.1748], ["N", 0.0, 0.0, 0.1748], ["N", 0.1667, 0.3333, 0.1748], ["N", 0.3333, 0.6667, 0.1748], ["N", 0.3333, 0.1667, 0.1748], ["N", 0.5, 0.5, 0.1748], ["N", 0.6667, 0.8333, 0.1748], ["N", 0.5, 0.0, 0.1748], ["N", 0.6667, 0.3333, 0.1748], ["N", 0.8333, 0.6667, 0.1748], ["N", 0.8333, 0.1667, 0.1748], ["Ga", 0.0, 0.5, 0.2153], ["Ga", 0.1667, 0.8333, 0.2153], ["Ga", 0.0, 0.0, 0.2153], ["Ga", 0.1667, 0.3333, 0.2153], ["Ga", 0.3333, 0.6667, 0.2153], ["Ga", 0.3333, 0.1667, 0.2153], ["Ga", 0.5, 0.5, 0.2153], ["Ga", 0.6667, 0.8333, 0.2153], ["Ga", 0.5, 0.0, 0.2153], ["Ga", 0.6667, 0.3333, 0.2153], ["Ga", 0.8333, 0.6667, 0.2153], ["Ga", 0.8333, 0.1667, 0.2153], ["N", 0.1667, 0.6667, 0.2286], ["N", 0.3333, 1.0, 0.2286], ["N", 0.1667, 0.1667, 0.2286], ["N", 0.3333, 0.5, 0.2286], ["N", 0.5, 0.8333, 0.2286], ["N", 0.5, 0.3333, 0.2286], ["N", 0.6667, 0.6667, 0.2286], ["N", 0.8333, 1.0, 0.2286], ["N", 0.6667, 0.1667, 0.2286], ["N", 0.8333, 0.5, 0.2286], ["N", 0.0, 0.8333, 0.2286], ["N", 1.0, 0.3333, 0.2286], ["H", 0.3333, 1.0, 0.2497], ["H", 0.1667, 0.1667, 0.2497], ["H", 0.3333, 0.5, 0.2497], ["H", 0.5, 0.8333, 0.2497], ["H", 0.6667, 0.6667, 0.2497], ["H", 0.6667, 0.1667, 0.2497], ["H", 0.8333, 0.5, 0.2497], ["H", 0.0, 0.8333, 0.2497], ["H", 1.0, 0.3333, 0.2497], ["O", 0.1334, 0.713, 0.675], ["O", 0.6527, 0.3947, 0.7712], ["O", 0.5562, 0.0177, 0.6185], ["N", 0.211, 0.3272, 0.6218], ["O", 0.5988, 0.9842, 0.8444], ["Lu", 0.0267, 0.1891, 0.6437], ["O", 0.3745, 0.3671, 0.8557], ["Sr", 0.7266, 0.5116, 0.8165], ["O", 0.0173, 0.7995, 0.8967], ["O", 0.9291, 0.5037, 0.8496], ["N", 0.2988, 0.3203, 0.7908], ["O", 0.5784, 0.6257, 0.789], ["O", 0.0187, 0.1655, 0.7314], ["Sr", 0.9228, 0.3037, 0.701], ["O", 0.8125, 0.0627, 0.6803], ["O", 0.5228, 0.0079, 0.9606], ["Lu", 0.5999, 0.9215, 0.8859], ["Lu", 0.2507, 0.2987, 0.6989], ["Sr", 0.9738, 0.5, 0.9428], ["O", 0.8774, 0.2383, 0.6213], ["O", 0.6055, 0.9383, 0.7833], ["O", 0.1657, 0.4305, 0.8398], ["N", 0.7602, 0.4312, 0.9077], ["Lu", 0.5529, 0.6384, 0.8808], ["O", 0.6613, 0.5482, 0.8624], ["Lu", 0.2513, 0.6323, 0.7005], ["O", 0.4651, 0.6937, 0.8454], ["Sr", 0.9299, 0.1375, 0.9254], ["Lu", 0.8671, 0.6133, 0.8757], ["Sr", 0.7095, 0.5448, 0.6468], ["Lu", 0.955, 0.9442, 0.8718], ["O", 0.2857, 0.6522, 0.6203], ["O", 0.5176, 0.5282, 0.6208], ["N", 0.1636, 0.4235, 0.6779], ["O", 0.4926, 0.4888, 0.9141], ["N", 0.7378, 0.8383, 0.8883], ["Sr", 0.0336, 0.1973, 0.8133], ["Lu", 0.6394, 0.1957, 0.933], ["Sr", 0.3588, 0.8738, 0.6459], ["O", 0.9057, 0.9835, 0.7839], ["O", 0.6323, 0.3201, 0.6216], ["Sr", 0.3706, 0.2352, 0.6388], ["N", 0.4096, 0.7374, 0.9071], ["Lu", 0.9351, 0.9745, 0.6986], ["Sr", 0.7854, 0.2425, 0.8574], ["N", 0.8482, 0.653, 0.9585], ["N", 0.2637, 0.6218, 0.9628], ["O", 0.1167, 0.0948, 0.9037], ["Sr", 0.19, 0.7842, 0.7562], ["Lu", 0.3456, 0.1952, 0.8212], ["O", 0.9512, 0.1383, 0.8608], ["O", 0.7041, 0.8689, 0.7299], ["Lu", 0.5563, 0.6128, 0.7015], ["Sr", 0.7145, 0.8538, 0.8207], ["Lu", 0.4785, 0.7371, 0.7602], ["Sr", 0.029, 0.5252, 0.6401], ["O", 0.005, 0.0219, 0.9604], ["Sr", 0.2646, 0.9687, 0.8807], ["Sr", 0.5858, 0.1524, 0.7883], ["O", 0.4563, 0.1638, 0.9081], ["O", 0.9189, 0.6823, 0.6194], ["Lu", 0.3502, 0.5286, 0.6443], ["N", 0.16, 0.0582, 0.8444], ["N", 0.2139, 0.7824, 0.8415], ["N", 0.5556, 0.2524, 0.837], ["N", 0.3006, 0.6485, 0.7913], ["O", 0.286, 0.0046, 0.792], ["O", 0.4522, 0.4207, 0.677], ["O", 0.7207, 0.1163, 0.9036], ["O", 0.9599, 0.0006, 0.6193], ["Lu", 0.6633, 0.4985, 0.9378], ["O", 0.5444, 0.0826, 0.6783], ["Lu", 0.3656, 0.513, 0.8177], ["Sr", 0.1637, 0.0815, 0.7564], ["O", 0.6134, 0.3274, 0.9639], ["Lu", 0.3529, 0.8212, 0.9432], ["Lu", 0.0708, 0.5444, 0.8152], ["O", 0.8961, 0.78, 0.84], ["Lu", 0.8636, 0.4323, 0.7602], ["N", 0.9379, 0.3464, 0.7915], ["Lu", 0.5863, 0.9288, 0.6975], ["Lu", 0.4079, 0.832, 0.8222], ["Lu", 0.3241, 0.5096, 0.9344], ["Lu", 0.8056, 0.0596, 0.7562], ["O", 0.0167, 0.848, 0.7297], ["N", 0.0407, 0.549, 0.7301], ["N", 0.235, 0.9902, 0.6152], ["Lu", 0.0977, 0.8613, 0.8197], ["O", 0.7189, 0.5693, 0.7187], ["Sr", 0.2029, 0.6019, 0.8754], ["N", 0.4655, 0.7252, 0.6774], ["Sr", 0.8116, 0.738, 0.7595], ["Sr", 0.5934, 0.2913, 0.7087], ["Sr", 0.157, 0.4173, 0.7574], ["Lu", 0.1679, 0.2658, 0.8735], ["Lu", 0.6889, 0.1898, 0.6441], ["O", 0.8461, 0.2485, 0.9598], ["O", 0.9771, 0.6542, 0.7899], ["Lu", 0.9961, 0.8447, 0.939], ["O", 0.8817, 0.783, 0.6749], ["N", 0.3995, 0.5403, 0.733], ["Lu", 0.9486, 0.6636, 0.7022], ["N", 0.1233, 0.1008, 0.6734], ["O", 0.3976, 0.8217, 0.7292], ["N", 0.1876, 0.8701, 0.9555], ["O", 0.1468, 0.3903, 0.9082], ["O", 0.8091, 0.4058, 0.6721], ["Lu", 0.4709, 0.4198, 0.7605], ["Sr", 0.2861, 0.1554, 0.9412], ["Lu", 0.5361, 0.3361, 0.8765], ["O", 0.3686, 0.2497, 0.7309], ["O", 0.7485, 0.2183, 0.7407], ["N", 0.3337, 0.3705, 0.9699], ["Lu", 0.037, 0.8919, 0.6415]]}, "structure_after_r2scan": {"lattice_angstrom": [[9.567, 5.524, 0.0], [-9.567, 5.524, 0.0], [0.0, 0.0, 48.248]], "sites_fractional": [["Ga", 0.0005, 0.4988, 0.5728], ["Ga", 0.1775, 0.8513, 0.5833], ["Ga", 0.9967, 0.9981, 0.5818], ["Ga", 0.1825, 0.3293, 0.5842], ["Ga", 0.327, 0.6589, 0.5829], ["Ga", 0.3148, 0.1341, 0.5813], ["Ga", 0.5014, 0.4977, 0.5837], ["Ga", 0.6684, 0.8307, 0.5762], ["Ga", 0.5103, 0.0003, 0.5819], ["Ga", 0.6557, 0.3227, 0.5838], ["Ga", 0.8504, 0.6688, 0.5832], ["Ga", 0.8408, 0.1754, 0.5836], ["N", 0.1662, 0.6729, 0.569], ["N", 0.3477, 0.9949, 0.565], ["N", 0.1632, 0.1576, 0.5673], ["N", 0.3385, 0.5014, 0.5683], ["N", 0.4979, 0.825, 0.5688], ["N", 0.489, 0.3224, 0.5703], ["N", 0.6768, 0.6656, 0.5696], ["N", 0.8314, 0.0038, 0.5685], ["N", 0.6746, 0.17, 0.5684], ["N", 0.8273, 0.4922, 0.5687], ["N", 0.0043, 0.8362, 0.5678], ["N", 0.0115, 0.3352, 0.5684], ["Ga", 0.1695, 0.6711, 0.5276], ["Ga", 0.3352, 0.0001, 0.5265], ["Ga", 0.1666, 0.1658, 0.5278], ["Ga", 0.3339, 0.4998, 0.5285], ["Ga", 0.4982, 0.8327, 0.5278], ["Ga", 0.4974, 0.331, 0.5292], ["Ga", 0.6677, 0.6648, 0.5281], ["Ga", 0.8346, 0.0021, 0.5276], ["Ga", 0.6676, 0.1674, 0.5284], ["Ga", 0.8294, 0.4986, 0.5275], ["Ga", 0.001, 0.8342, 0.528], ["Ga", 0.0018, 0.3307, 0.5276], ["N", 0.0, 0.5, 0.5144], ["N", 0.1667, 0.8333, 0.5144], ["N", 0.0, 0.0, 0.5144], ["N", 0.1667, 0.3333, 0.5144], ["N", 0.3333, 0.6667, 0.5144], ["N", 0.3333, 0.1667, 0.5144], ["N", 0.5, 0.5, 0.5144], ["N", 0.6667, 0.8333, 0.5144], ["N", 0.5, 0.0, 0.5144], ["N", 0.6667, 0.3333, 0.5144], ["N", 0.8333, 0.6667, 0.5144], ["N", 0.8333, 0.1667, 0.5144], ["Ga", 0.0, 0.5, 0.4739], ["Ga", 0.1667, 0.8333, 0.4739], ["Ga", 0.0, 0.0, 0.4739], ["Ga", 0.1667, 0.3333, 0.4739], ["Ga", 0.3333, 0.6667, 0.4739], ["Ga", 0.3333, 0.1667, 0.4739], ["Ga", 0.5, 0.5, 0.4739], ["Ga", 0.6667, 0.8333, 0.4739], ["Ga", 0.5, 0.0, 0.4739], ["Ga", 0.6667, 0.3333, 0.4739], ["Ga", 0.8333, 0.6667, 0.4739], ["Ga", 0.8333, 0.1667, 0.4739], ["N", 0.1667, 0.6667, 0.4606], ["N", 0.3333, 1.0, 0.4606], ["N", 0.1667, 0.1667, 0.4606], ["N", 0.3333, 0.5, 0.4606], ["N", 0.5, 0.8333, 0.4606], ["N", 0.5, 0.3333, 0.4606], ["N", 0.6667, 0.6667, 0.4606], ["N", 0.8333, 1.0, 0.4606], ["N", 0.6667, 0.1667, 0.4606], ["N", 0.8333, 0.5, 0.4606], ["N", 0.0, 0.8333, 0.4606], ["N", 1.0, 0.3333, 0.4606], ["Ga", 0.1667, 0.6667, 0.42], ["Ga", 0.3333, 1.0, 0.42], ["Ga", 0.1667, 0.1667, 0.42], ["Ga", 0.3333, 0.5, 0.42], ["Ga", 0.5, 0.8333, 0.42], ["Ga", 0.5, 0.3333, 0.42], ["Ga", 0.6667, 0.6667, 0.42], ["Ga", 0.8333, 1.0, 0.42], ["Ga", 0.6667, 0.1667, 0.42], ["Ga", 0.8333, 0.5, 0.42], ["Ga", 0.0, 0.8333, 0.42], ["Ga", 1.0, 0.3333, 0.42], ["N", 0.0, 0.5, 0.4068], ["N", 0.1667, 0.8333, 0.4068], ["N", 0.0, 0.0, 0.4068], ["N", 0.1667, 0.3333, 0.4068], ["N", 0.3333, 0.6667, 0.4068], ["N", 0.3333, 0.1667, 0.4068], ["N", 0.5, 0.5, 0.4068], ["N", 0.6667, 0.8333, 0.4068], ["N", 0.5, 0.0, 0.4068], ["N", 0.6667, 0.3333, 0.4068], ["N", 0.8333, 0.6667, 0.4068], ["N", 0.8333, 0.1667, 0.4068], ["Ga", 0.0, 0.5, 0.3662], ["Ga", 0.1667, 0.8333, 0.3662], ["Ga", 0.0, 0.0, 0.3662], ["Ga", 0.1667, 0.3333, 0.3662], ["Ga", 0.3333, 0.6667, 0.3662], ["Ga", 0.3333, 0.1667, 0.3662], ["Ga", 0.5, 0.5, 0.3662], ["Ga", 0.6667, 0.8333, 0.3662], ["Ga", 0.5, 0.0, 0.3662], ["Ga", 0.6667, 0.3333, 0.3662], ["Ga", 0.8333, 0.6667, 0.3662], ["Ga", 0.8333, 0.1667, 0.3662], ["N", 0.1667, 0.6667, 0.3529], ["N", 0.3333, 1.0, 0.3529], ["N", 0.1667, 0.1667, 0.3529], ["N", 0.3333, 0.5, 0.3529], ["N", 0.5, 0.8333, 0.3529], ["N", 0.5, 0.3333, 0.3529], ["N", 0.6667, 0.6667, 0.3529], ["N", 0.8333, 1.0, 0.3529], ["N", 0.6667, 0.1667, 0.3529], ["N", 0.8333, 0.5, 0.3529], ["N", 0.0, 0.8333, 0.3529], ["N", 1.0, 0.3333, 0.3529], ["H", 0.3333, 1.0, 0.3318], ["H", 0.1667, 0.1667, 0.3318], ["H", 0.3333, 0.5, 0.3318], ["H", 0.5, 0.8333, 0.3318], ["H", 0.6667, 0.6667, 0.3318], ["H", 0.6667, 0.1667, 0.3318], ["H", 0.8333, 0.5, 0.3318], ["H", 0.0, 0.8333, 0.3318], ["H", 1.0, 0.3333, 0.3318], ["Ga", 0.0062, 0.5061, 0.0083], ["Ga", 0.1672, 0.8444, 0.9948], ["Ga", 0.9961, 0.0009, 0.9986], ["Ga", 0.1862, 0.3409, 0.9991], ["Ga", 0.3179, 0.6572, 0.9999], ["Ga", 0.3338, 0.1901, 0.0021], ["Ga", 0.4777, 0.4854, 0.9999], ["Ga", 0.6609, 0.833, 0.0056], ["Ga", 0.5012, 0.0055, 0.9981], ["Ga", 0.6587, 0.3306, 0.0003], ["Ga", 0.8344, 0.6641, 0.9959], ["Ga", 0.8338, 0.1799, 0.9962], ["N", 0.165, 0.6803, 0.0147], ["N", 0.3354, 0.0129, 0.0109], ["N", 0.1568, 0.1635, 0.0148], ["N", 0.3324, 0.5077, 0.0168], ["N", 0.4919, 0.8322, 0.0125], ["N", 0.5043, 0.3405, 0.0163], ["N", 0.66, 0.6617, 0.0104], ["N", 0.8286, 0.006, 0.0113], ["N", 0.6673, 0.1685, 0.0129], ["N", 0.831, 0.4964, 0.0131], ["N", 0.9962, 0.8337, 0.0119], ["N", 0.0085, 0.336, 0.0118], ["Ga", 0.1688, 0.6713, 0.0546], ["Ga", 0.333, 0.0016, 0.0522], ["Ga", 0.1652, 0.1658, 0.0543], ["Ga", 0.3333, 0.5008, 0.0552], ["Ga", 0.4971, 0.8332, 0.0537], ["Ga", 0.5003, 0.3339, 0.0552], ["Ga", 0.6655, 0.6636, 0.053], ["Ga", 0.835, 0.0028, 0.0532], ["Ga", 0.6666, 0.1665, 0.0531], ["Ga", 0.8307, 0.4997, 0.054], ["Ga", 0.0007, 0.8334, 0.0522], ["Ga", 0.0017, 0.3311, 0.0535], ["N", 0.0, 0.5, 0.0671], ["N", 0.1667, 0.8333, 0.0671], ["N", 0.0, 0.0, 0.0671], ["N", 0.1667, 0.3333, 0.0671], ["N", 0.3333, 0.6667, 0.0671], ["N", 0.3333, 0.1667, 0.0671], ["N", 0.5, 0.5, 0.0671], ["N", 0.6667, 0.8333, 0.0671], ["N", 0.5, 0.0, 0.0671], ["N", 0.6667, 0.3333, 0.0671], ["N", 0.8333, 0.6667, 0.0671], ["N", 0.8333, 0.1667, 0.0671], ["Ga", 0.0, 0.5, 0.1077], ["Ga", 0.1667, 0.8333, 0.1077], ["Ga", 0.0, 0.0, 0.1077], ["Ga", 0.1667, 0.3333, 0.1077], ["Ga", 0.3333, 0.6667, 0.1077], ["Ga", 0.3333, 0.1667, 0.1077], ["Ga", 0.5, 0.5, 0.1077], ["Ga", 0.6667, 0.8333, 0.1077], ["Ga", 0.5, 0.0, 0.1077], ["Ga", 0.6667, 0.3333, 0.1077], ["Ga", 0.8333, 0.6667, 0.1077], ["Ga", 0.8333, 0.1667, 0.1077], ["N", 0.1667, 0.6667, 0.1209], ["N", 0.3333, 1.0, 0.1209], ["N", 0.1667, 0.1667, 0.1209], ["N", 0.3333, 0.5, 0.1209], ["N", 0.5, 0.8333, 0.1209], ["N", 0.5, 0.3333, 0.1209], ["N", 0.6667, 0.6667, 0.1209], ["N", 0.8333, 1.0, 0.1209], ["N", 0.6667, 0.1667, 0.1209], ["N", 0.8333, 0.5, 0.1209], ["N", 0.0, 0.8333, 0.1209], ["N", 1.0, 0.3333, 0.1209], ["Ga", 0.1667, 0.6667, 0.1615], ["Ga", 0.3333, 1.0, 0.1615], ["Ga", 0.1667, 0.1667, 0.1615], ["Ga", 0.3333, 0.5, 0.1615], ["Ga", 0.5, 0.8333, 0.1615], ["Ga", 0.5, 0.3333, 0.1615], ["Ga", 0.6667, 0.6667, 0.1615], ["Ga", 0.8333, 1.0, 0.1615], ["Ga", 0.6667, 0.1667, 0.1615], ["Ga", 0.8333, 0.5, 0.1615], ["Ga", 0.0, 0.8333, 0.1615], ["Ga", 1.0, 0.3333, 0.1615], ["N", 0.0, 0.5, 0.1748], ["N", 0.1667, 0.8333, 0.1748], ["N", 0.0, 0.0, 0.1748], ["N", 0.1667, 0.3333, 0.1748], ["N", 0.3333, 0.6667, 0.1748], ["N", 0.3333, 0.1667, 0.1748], ["N", 0.5, 0.5, 0.1748], ["N", 0.6667, 0.8333, 0.1748], ["N", 0.5, 0.0, 0.1748], ["N", 0.6667, 0.3333, 0.1748], ["N", 0.8333, 0.6667, 0.1748], ["N", 0.8333, 0.1667, 0.1748], ["Ga", 0.0, 0.5, 0.2153], ["Ga", 0.1667, 0.8333, 0.2153], ["Ga", 0.0, 0.0, 0.2153], ["Ga", 0.1667, 0.3333, 0.2153], ["Ga", 0.3333, 0.6667, 0.2153], ["Ga", 0.3333, 0.1667, 0.2153], ["Ga", 0.5, 0.5, 0.2153], ["Ga", 0.6667, 0.8333, 0.2153], ["Ga", 0.5, 0.0, 0.2153], ["Ga", 0.6667, 0.3333, 0.2153], ["Ga", 0.8333, 0.6667, 0.2153], ["Ga", 0.8333, 0.1667, 0.2153], ["N", 0.1667, 0.6667, 0.2286], ["N", 0.3333, 1.0, 0.2286], ["N", 0.1667, 0.1667, 0.2286], ["N", 0.3333, 0.5, 0.2286], ["N", 0.5, 0.8333, 0.2286], ["N", 0.5, 0.3333, 0.2286], ["N", 0.6667, 0.6667, 0.2286], ["N", 0.8333, 1.0, 0.2286], ["N", 0.6667, 0.1667, 0.2286], ["N", 0.8333, 0.5, 0.2286], ["N", 0.0, 0.8333, 0.2286], ["N", 1.0, 0.3333, 0.2286], ["H", 0.3333, 1.0, 0.2497], ["H", 0.1667, 0.1667, 0.2497], ["H", 0.3333, 0.5, 0.2497], ["H", 0.5, 0.8333, 0.2497], ["H", 0.6667, 0.6667, 0.2497], ["H", 0.6667, 0.1667, 0.2497], ["H", 0.8333, 0.5, 0.2497], ["H", 0.0, 0.8333, 0.2497], ["H", 1.0, 0.3333, 0.2497], ["O", 0.1311, 0.6903, 0.6754], ["O", 0.6417, 0.3622, 0.7692], ["O", 0.5506, 0.0033, 0.6184], ["N", 0.2172, 0.3117, 0.621], ["O", 0.5879, 0.944, 0.8452], ["Lu", 0.0316, 0.182, 0.644], ["O", 0.3643, 0.3315, 0.8557], ["Sr", 0.7143, 0.4759, 0.8156], ["O", 0.0084, 0.7615, 0.8973], ["O", 0.9164, 0.4637, 0.8499], ["N", 0.2859, 0.2855, 0.7905], ["O", 0.5682, 0.5937, 0.7889], ["O", 0.0137, 0.1388, 0.7303], ["Sr", 0.9157, 0.2785, 0.7016], ["O", 0.8043, 0.044, 0.6794], ["O", 0.5193, 0.9879, 0.9605], ["Lu", 0.5883, 0.8839, 0.887], ["Lu", 0.2436, 0.2768, 0.6991], ["Sr", 0.9644, 0.4826, 0.9418], ["O", 0.8769, 0.2258, 0.6212], ["O", 0.6006, 0.9093, 0.7829], ["O", 0.1514, 0.3898, 0.8402], ["N", 0.7511, 0.4017, 0.9087], ["Lu", 0.5392, 0.5966, 0.8801], ["O", 0.6512, 0.5104, 0.8618], ["Lu", 0.244, 0.6058, 0.7012], ["O", 0.4483, 0.654, 0.8463], ["Sr", 0.9259, 0.12, 0.9248], ["Lu", 0.8572, 0.5776, 0.8754], ["Sr", 0.7099, 0.5301, 0.6485], ["Lu", 0.9402, 0.9056, 0.8722], ["O", 0.2838, 0.6366, 0.6202], ["O", 0.5253, 0.5265, 0.6208], ["N", 0.1554, 0.3999, 0.6766], ["O", 0.4763, 0.4536, 0.915], ["N", 0.7218, 0.7965, 0.888], ["Sr", 0.0211, 0.1577, 0.813], ["Lu", 0.634, 0.1748, 0.9316], ["Sr", 0.3562, 0.8552, 0.647], ["O", 0.8945, 0.9479, 0.7833], ["O", 0.6297, 0.3047, 0.6218], ["Sr", 0.3704, 0.2143, 0.6408], ["N", 0.3943, 0.7019, 0.9087], ["Lu", 0.9241, 0.9565, 0.6981], ["Sr", 0.7695, 0.1987, 0.8556], ["N", 0.8417, 0.6379, 0.958], ["N", 0.2547, 0.5999, 0.9638], ["O", 0.0996, 0.0538, 0.9043], ["Sr", 0.1797, 0.7479, 0.7578], ["Lu", 0.3323, 0.158, 0.8207], ["O", 0.9372, 0.0995, 0.861], ["O", 0.7022, 0.8454, 0.7285], ["Lu", 0.5494, 0.5918, 0.7021], ["Sr", 0.7018, 0.8173, 0.821], ["Lu", 0.4667, 0.7042, 0.7613], ["Sr", 0.0262, 0.5034, 0.6418], ["O", 0.0001, 0.0088, 0.9607], ["Sr", 0.2516, 0.9302, 0.8808], ["Sr", 0.5614, 0.1136, 0.7852], ["O", 0.4481, 0.1304, 0.9072], ["O", 0.9145, 0.6709, 0.619], ["Lu", 0.3523, 0.5145, 0.645], ["N", 0.1482, 0.0234, 0.8449], ["N", 0.2011, 0.7458, 0.8422], ["N", 0.5459, 0.2175, 0.8352], ["N", 0.2892, 0.6141, 0.7919], ["O", 0.2739, 0.9695, 0.7918], ["O", 0.4455, 0.4038, 0.6764], ["O", 0.7099, 0.0838, 0.9036], ["O", 0.9572, 0.988, 0.6191], ["Lu", 0.6564, 0.4778, 0.9373], ["O", 0.5348, 0.0594, 0.6783], ["Lu", 0.3505, 0.475, 0.818], ["Sr", 0.1561, 0.0499, 0.7555], ["O", 0.6029, 0.3063, 0.9636], ["Lu", 0.3447, 0.8003, 0.9436], ["Lu", 0.0565, 0.5036, 0.8152], ["O", 0.8843, 0.743, 0.8403], ["Lu", 0.856, 0.4007, 0.7605], ["N", 0.9322, 0.3097, 0.7903], ["Lu", 0.5753, 0.9053, 0.6992], ["Lu", 0.3943, 0.7952, 0.8233], ["Lu", 0.3177, 0.4902, 0.934], ["Lu", 0.7939, 0.0286, 0.7569], ["O", 0.0144, 0.8195, 0.7312], ["N", 0.0319, 0.5208, 0.73], ["N", 0.234, 0.9808, 0.6148], ["Lu", 0.0859, 0.8251, 0.8202], ["O", 0.7179, 0.5485, 0.716], ["Sr", 0.1907, 0.565, 0.8751], ["N", 0.4581, 0.7039, 0.6779], ["Sr", 0.8044, 0.7086, 0.7591], ["Sr", 0.5902, 0.2692, 0.71], ["Sr", 0.1469, 0.383, 0.7576], ["Lu", 0.1559, 0.2273, 0.8726], ["Lu", 0.688, 0.1716, 0.6455], ["O", 0.8428, 0.2338, 0.9594], ["O", 0.9619, 0.6127, 0.7899], ["Lu", 0.9932, 0.8317, 0.9382], ["O", 0.8862, 0.7686, 0.675], ["N", 0.3887, 0.5119, 0.7329], ["Lu", 0.9498, 0.6469, 0.7031], ["N", 0.1178, 0.0827, 0.6727], ["O", 0.3921, 0.7963, 0.7303], ["N", 0.1845, 0.859, 0.9555], ["O", 0.1428, 0.3565, 0.9088], ["O", 0.802, 0.3749, 0.6709], ["Lu", 0.4587, 0.3892, 0.7607], ["Sr", 0.2849, 0.1445, 0.9383], ["Lu", 0.526, 0.2972, 0.8745], ["O", 0.3621, 0.2234, 0.7301], ["O", 0.7339, 0.1824, 0.74], ["N", 0.3309, 0.3447, 0.9727], ["Lu", 0.0364, 0.8829, 0.6422]]}, "definitions": "The barrier for holes is the channel's valence edge less the insulator's, and that for electrons is the insulator's conduction edge less the channel's. By our own rule, the glass's valence edge passes over one filled level for every 20 anions, which in oxides usually puts it 0.2 to 0.7 eV under the highest, and with nitrogen can put it further. Its conduction edge passes over up to as many empty levels that are spread over fewer than ten atoms.", "notes_on_the_results": {"caveats": ["Half or more of this design's stacks partly crystallised, so its mean barriers aren't those of a wholly amorphous insulator."]}, "run_times": ["r²SCAN and HSE06 on the channel's crystal (4 atoms): 11 s on 16 vCPUs (Intel Xeon).", "melt, quench and vibrations of the glass with PET-MAD, 6 runs (100 atoms): 1,639 to 1,878 s each on 4 vCPUs (AMD EPYC).", "r²SCAN relaxation of the glass in the DFT code, 6 runs (100 atoms): 464 to 709 s each on 16 vCPUs (AMD EPYC, Intel Xeon).", "levels of the glass in the DFT code, once with HSE06 and twice with dielectric-dependent PBE0, 6 runs (100 atoms): 553 to 1,160 s each on 16 vCPUs (AMD EPYC, Intel Xeon).", "melt and quench of the insulator on the channel with PET-MAD, 10 runs (282 atoms): 758 to 1,729 s each on 16 vCPUs (AMD EPYC, Intel Xeon).", "r²SCAN relaxation of the stack in the DFT code, 10 runs (372 atoms): 607 to 1,514 s each on 16 vCPUs (AMD EPYC, Intel Xeon)."]}